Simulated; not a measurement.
{"formula": "In2SnMoO8", "space_group": "Cmmm", "property": "effective masses", "method": {"name": "r²SCAN without spin–orbit coupling or phonons, as the bare bands' conductivity masses, averaged over each edge's carriers at 300 K", "program": "The DFT code and BoltzTraP2 26.3.1"}, "notes": ["A carrier's mass is the harmonic mean over directions.", "The distance to the next band is the least at one k-point, among the states within 0.1 eV of the edge.", "Coordinates of k are in the reciprocal axes of the conventional cell.", "The remaining notes are on the crystal's structure and ground state.", "The gap in r²SCAN is typically 20 to 30% too narrow, by our tests."], "caution": "Some of these results are doubtful; see the notes after them.", "values": {"electron_mass_mₑ": 0.69, "electron_masses_by_direction_mₑ": {"along c": 0.41, "along a": 0.69, "along b": 2.5}, "electron_density_of_states_mass_mₑ": 0.85, "effective_density_of_conduction_states_at_300_K_per_cm3": 2e+19, "conduction_bottom_at": "zone-boundary point k = (0, 1, 0)", "distance_to_the_next_conduction_band_eV": 1.35, "hole_mass_mₑ": 2.0, "hole_masses_by_direction_mₑ": {"along a": 1.7, "along c": 2.2, "along b": 2.2}, "hole_density_of_states_mass_mₑ": 1.9, "effective_density_of_valence_states_at_300_K_per_cm3": 6.7e+19, "valence_top_at": "Γ", "distance_to_the_next_valence_band_eV": 0.39}, "structure": {"cell": {"a": 6.675, "b": 6.934, "c": 6.384}, "sites": [["In", "4k", 0, 0, 0.2518], ["Sn", "2b", 0.5, 0, 0], ["Mo", "2c", 0.5, 0, 0.5], ["O", "4g", 0.2047, 0, 0], ["O", "4h", 0.2141, 0, 0.5], ["O", "8n", 0, 0.317, 0.2717]], "relaxed_in": "r²SCAN", "starting_structure": "a calculated one from the Alexandria database"}, "ground_state": {"method": "r²SCAN", "program": "dft", "energy_above_hull_meV_per_atom": 84, "magnetic_order": "none"}, "notes_on_the_results": {"notes": ["The gap of these bands, 1.27 eV, is well under HSE06's with spin–orbit coupling, 2.26, so their edges may be other states than the real ones, or have other shapes."], "on_the_method": {"known_error": "These bands' gap is far from HSE06's, which our tests don't cover, and a light band's mass can then be off by a factor of two or more."}}, "run_times": {"this_property": ["r²SCAN single point with band energies, 2 runs (12 atoms, 72 k-points): 11 s (bands at 75 k-points) and 13 s (bands at 78 k-points) on 4 vCPUs (AMD EPYC).", "r²SCAN single point with band energies, 4 runs (12 atoms, 72 k-points): from 8 s (bands at 183 k-points) to 15 s (bands at 320 k-points) on 16 vCPUs (AMD EPYC), summing to 44 s.", "BoltzTraP2, band interpolation and Boltzmann transport (12 atoms, 3 bands, 523 irreducible k-points): 20 s on 4 vCPUs (AMD EPYC).", "Together these used 15 vCPU-minutes."]}}